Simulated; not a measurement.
{"formula": "Sb2S3", "space_group": "C2/m", "property": "point defect", "of": {"defect": "Mg on Sb's site", "site": ["Sb", "4i", 0.2461, 0, 0.6832]}, "method": {"name": "HSE06 supercell at one k-point, with the atoms held where r²SCAN+rVV10 left them after a search in PBEsol, and corrected for its size", "program": "VASP 6.6.1, with our DFT code for the band gap and the permittivities, and pydefect 0.10.1 for the correction", "known_error": "Only two deep acceptors' levels were checked, which were 0.06 and 0.13 eV deeper than measured."}, "notes": ["This Mg has no valence electron left to give once the defect's charge is −1, so at +1 the further holes are on the host's atoms. Only the nearest neighbours are listed, so longer bonds may be left out.", "The remaining notes are on the crystal's structure and ground state.", "The gap in r²SCAN+rVV10 is typically 20 to 30% too narrow, by our tests."], "caution": "Some of these results are doubtful; see the notes after them.", "structure": {"cell": {"a": 14.374, "b": 3.793, "c": 9.482, "beta": 97.82}, "sites": [["Sb", "4i", 0.0068, 0, 0.2928], ["Sb", "4i", 0.2461, 0, 0.6832], ["S", "4i", 0.1509, 0, 0.1715], ["S", "4i", 0.3533, 0, 0.5034], ["S", "4i", 0.4301, 0, 0.1468]], "relaxed_in": "r²SCAN+rVV10", "starting_structure": "a guess, made by putting other elements into another crystal's structure, and relaxing or resizing it with learned potentials"}, "values": {"host_band_gap_eV": 1.76, "stable_charges": [1, -1], "further_charges_may_be_stable": true, "transition_levels": [{"charges": "+1/-1", "above_valence_band_eV": 0.12, "below_conduction_band_eV": 1.64}]}, "ground_state": {"method": "r²SCAN+rVV10", "program": "our DFT code", "energy_above_hull_meV_per_atom": 41, "magnetic_order": "none"}, "notes_on_the_results": {"notes": ["Charges from +1 to −1 were calculated, in a supercell of 50 atoms whose images lie 9.5 Å apart. There, at one mean-value k-point, away from Γ, VASP relaxed nine defect structures with PBEsol, and then, with r²SCAN+rVV10, the best at each charge that the defect held. A relaxation stops, often at its first step in the second functional, once it is predicted to gain under 4 meV more in the first or 8 meV in the second, and that gain is counted. One that runs out of steps may have up to 50 meV left. The size correction (after Kumagai and Oba) uses a static permittivity of 7 to 92 by axis. Of two sites it is on the one that is lowest at a charge of −1, by 0.22 eV in PBEsol. Its other charges were started only there, and on another site its levels may differ.", "VASP then ran HSE06 on three of the defect's structures and on the perfect cell, with the atoms held. Those are the states that were stable in r²SCAN or might become so, and the hybrid hasn't tested any other charge. The valence-band top is the perfect cell's highest level, moved by r²SCAN's step from its k-point to the true top, and the gap of 1.8 eV is HSE06's by our DFT code. These values leave out spin–orbit coupling, which narrows the ground state's gap by 0.04 eV.", "As the Fermi level rises through the gap, the defect's charge goes from +1 to −1. (+1/−1) lies 0.12 eV above the valence-band top and 1.64 eV below the conduction-band bottom. It takes more than one electron at once (negative U), and there the charge 0 lies 0.10 eV higher by a hydrogen-like estimate.", "Counting from the valence-band top, the study from r²SCAN+rVV10's energies, in the same gap, has (0/−1) shallow, about 0.017 eV from the valence-band top by a hydrogen-like model.", "At a charge of −1, it has 5 S at 2.43 to 2.61 Å, where Sb had 5 S at 2.45 to 2.84 Å, and lies 0.4 Å off the site. At a charge of +1, it has 6 S at 2.46 to 2.94 Å, where Sb had 5 S at 2.45 to 2.84 Å, and lies 0.5 Å off the site, and 2 S atoms have moved 0.7 to 0.9 Å off their sites, and two S have formed a bond of 2.08 Å.", "In HSE06 some of the charge is in a band at a charge of 0, so that state is left out.", "These further numbers aren't settled. A state at a charge of 0 isn't counted, since some of the charge is in a band. If it is counted, then by HSE06's own states, at +1, 0 and −1, (+1/0) lies 0.08 eV above the valence-band top, and (0/−1) lies 0.16 eV above the valence-band top. The energy of so spread a hole depends on the cell. At its one k-point, the perfect crystal's highest filled level lies 0.04 eV below the valence-band top, and the hole gains up to 0.10 eV by exchange with itself.", "A charge of 0 came out stable in r²SCAN, and here its energy is only an estimate, so the level that skips it may be false.", "The remaining notes are on the crystal's structure and ground state.", "Started from a learned potential's guess instead, DFT relaxes the crystal into another form, with space group C2/m and 24.91 Å³ per atom, which is 13 meV per atom lower.", "The crystal lies 41 meV per atom above another structure of this formula, one from the Materials Project in space group Pnma."]}, "run_times": {"this_property": ["Our DFT code, r²SCAN single point, 2 runs (10 atoms): 8 s (40 k-points) and 14 s (144 k-points) on 4 vCPUs (AMD EPYC).", "Our DFT code, r²SCAN single point with band energies (10 atoms, 40 k-points, bands at 98 k-points): 8 s on 16 vCPUs (AMD EPYC).", "Our DFT code, r²SCAN single point with band energies, 4 runs (10 atoms): from 8 s (40 k-points, bands at 10 k-points) to 21 s (80 k-points, bands at 4 k-points) on 4 vCPUs (AMD EPYC), summing to 55 s.", "Our DFT code, HSE06 single point with band energies (10 atoms, 60 k-points, bands at 6 k-points): 2.8 min on 16 vCPUs (AMD EPYC).", "Our DFT code, r²SCAN DFPT Γ-point phonons, permittivity and Born charges with their ground state (10 atoms, 108 k-points, further k-points of its own for the field's response): 50 s on 16 vCPUs (AMD EPYC).", "Our DFT code, r²SCAN DFPT Γ-point phonons with their ground state (10 atoms, 432 k-points): 79 s on 16 vCPUs (AMD EPYC).", "pydefect, finite-size charge corrections, 10 runs: 2 to 3 s each on 4 vCPUs (AMD EPYC), summing to 29 s.", "Its runs, timed or not, include those on the perfect crystal, and the semilocal search for the defect's structures."]}}